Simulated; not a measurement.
{"formula": "Ba3Al5", "space_group": "P6_3/mmc", "property": "surface energy and work function", "of": {"face": "(1 0 -1 0)", "termination": "half a plane of Ba, with 2 Al at 0.82 Å beneath it as cut"}, "method": {"name": "r²SCAN on a slab", "program": "dft", "known_error": "In our r²SCAN tests, work functions were 0.2 eV too low on average and up to 0.7 (37 faces of 16 crystals), and five elements' mean surface energies within 21% of measurement; compounds' are untested."}, "notes": ["The surface stress is rough: in our test on one face of a metal, it went from 0.8 to 1.9 N/m with the mesh and the thickness.", "The cut leaves half of one plane on each side, and a face that ends in a whole plane can have very different values.", "The cut breaks 26.7 Ba–Al (3.49 to 4.06 Å), 6.7 Ba–Ba (3.96 Å) and 4.5 Al–Al (2.83 Å) bonds per nm², for the two new faces together.", "The slab is bare and stoichiometric. A learned potential (PET-OMat) chose its cut and starting positions, from which r²SCAN relaxed it. A reconstruction may have been missed, and no other thickness was tried."], "values": {"surface_energy_J_per_m2": 0.66, "work_function_eV": 2.51, "tensile_surface_stress_averaged_over_directions_N_per_m": 0.1, "outer_atoms_move_out_from_slab_middle_A": {"Ba": -0.38}}, "structure": {"cell": {"a": 6.041, "c": 14.856}, "sites": [["Ba", "2a", 0, 0, 0], ["Ba", "4f", "1/3", "2/3", 0.126], ["Al", "4f", "1/3", "2/3", 0.616], ["Al", "6h", 0.8439, 0.6878, 0.25]], "relaxed_in": "r²SCAN", "starting_structure": "a calculated one from the Materials Project", "slab": {"atoms": 32, "thickness_A": 10.5, "surface_cell": {"a": 6.04, "b": 14.86, "gamma": 90.0}}}, "ground_state": {"method": "r²SCAN", "program": "dft", "energy_above_hull_meV_per_atom": 4, "magnetic_order": "none"}, "notes_on_the_results": {"notes": ["Another cut of this face gives 0.69 J/m², as the mean of its two sides."]}, "run_times": {"this_property": ["The learned potential PET-OMat, first guess at the structure, which DFT may not use (16 atoms): 11 s on 4 vCPUs (AMD EPYC).", "The learned potential PET-OMat, screening and relaxations of candidate slabs, 3 runs (at most 112 atoms): from 80 s (1 face) to 4.4 min (14 faces) on 16 vCPUs, summing to 8.3 min.", "r²SCAN relaxation in a fixed cell (16 atoms, 36 k-points, cell with vacuum, 4 steps): 19 s on 4 vCPUs (AMD EPYC 9R45).", "r²SCAN relaxation in a fixed cell (32 atoms, 24 k-points, cell with vacuum, 5 steps): 21 s on 16 vCPUs (AMD EPYC).", "r²SCAN single point, 2 runs (16 atoms): 33 s (405 k-points) and 38 s (81 k-points, cell with vacuum) on 4 vCPUs (Intel Xeon).", "r²SCAN single point, 2 runs (32 atoms): 32 s (54 k-points, cell with vacuum) and 39 s (270 k-points) on 16 vCPUs (AMD EPYC).", "r²SCAN relaxation in a fixed cell, 5 runs (cell with vacuum): from 29 s (32 atoms, 18 k-points, 5 steps) to 2.5 min (96 atoms, 12 k-points, 5 steps) on 16 vCPUs (AMD EPYC), summing to 7.0 min.", "r²SCAN single point, 8 runs: from 21 s (16 atoms, 468 k-points) to 1.8 min (96 atoms, 18 k-points, cell with vacuum) on 16 vCPUs (AMD EPYC), summing to 7.5 min.", "Together these used 6.6 vCPU-hours.", "These runs were for 7 cuts of its faces together."]}}